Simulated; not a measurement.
{"formula": "La2ScRhO6", "space_group": "P2_1/c", "property": "electronic permittivity and Born charges", "method": {"name": "HSE06 perturbation theory, with the ions held, on the structure from r²SCAN", "program": "dft", "known_error": "In our tests of HSE06 on 19 crystals without moments, the electronic permittivity was typically 2% from the measured one, and at worst 35% too low."}, "notes": ["The indices and the reflectance, at normal incidence, hold well below the gap and above the vibrations, and the polarisability is by Clausius and Mossotti's relation. A single permittivity is a mean over directions, and the single index and the reflectance follow from the mean electronic permittivity. The principal indices are listed lowest first, and the birefringence is their spread.", "Tensors have x along a and y in the plane of a and b, and a Born tensor is that of the atom at its site's listed position, with a row for each direction of the field. An element's sites are numbered in the structure's order.", "The structure's stability wasn't tested in HSE06.", "The remaining notes are on the crystal's structure and ground state.", "In our tests on compounds of Rh, Ir, Pd, Pt or Au with oxygen or a halogen, the gap in r²SCAN was typically 30 to 50% narrower than HSE06's, which may itself be too wide."], "values": {"electronic_permittivity": 4.96, "refractive_index": 2.23, "principal_refractive_indices": [2.215, 2.232, 2.233], "birefringence": 0.018, "reflectance_below_the_gap": 0.145, "electronic_polarisability_Å3_per_formula_unit": 17.4, "electronic_permittivity_tensor": [[4.98, 0, -0.01], [0, 4.99, 0], [-0.01, 0, 4.91]], "born_charges_e": [{"site": "La", "mean": 4.24, "tensor": [[4.39, -0.31, -0.11], [-0.22, 4.24, 0.08], [0.04, 0.17, 4.1]]}, {"site": "Sc", "mean": 4.44, "tensor": [[4.43, -0.31, 0.42], [0.16, 4.44, 0.1], [-0.24, 0.16, 4.43]]}, {"site": "Rh", "mean": 2.31, "tensor": [[2.31, -0.04, 0.06], [-0.14, 2.29, -0.03], [-0.11, 0.05, 2.33]]}, {"site": "O1", "mean": -2.55, "tensor": [[-2.34, -0.24, -0.15], [-0.27, -1.91, 0.08], [-0.07, -0.03, -3.39]]}, {"site": "O2", "mean": -2.54, "tensor": [[-2.78, 0.69, -0.02], [0.62, -2.79, 0.15], [0.11, 0.11, -2.06]]}, {"site": "O3", "mean": -2.53, "tensor": [[-2.64, -0.61, 0.04], [-0.68, -2.91, 0.21], [0.09, 0.24, -2.03]]}]}, "structure": {"cell": {"a": 5.618, "b": 5.716, "c": 9.741, "beta": 124.95}, "sites": [["La", "4e", 0.2611, 0.0455, 0.7507], ["Sc", "2a", 0, 0, 0], ["Rh", "2d", 0.5, 0, 0.5], ["O", "4e", 0.1636, 0.0239, 0.2518], ["O", "4e", 0.255, 0.7062, 0.0472], ["O", "4e", 0.3422, 0.2083, 0.0461]], "relaxed_in": "r²SCAN", "starting_structure": "a guess, made by putting other elements into another crystal's structure, and relaxing or resizing it with learned potentials"}, "ground_state": {"method": "r²SCAN", "program": "dft", "energy_above_hull_meV_per_atom": 0, "magnetic_order": "none"}, "run_times": {"this_property": ["HSE06 single point (20 atoms, 24 k-points): 22 s on 16 vCPUs (Intel Xeon).", "HSE06 DFPT permittivity and Born charges with their ground state (20 atoms, 24 k-points, further k-points of its own for the field's response): 80 s on 16 vCPUs (AMD EPYC).", "Together these used 27 vCPU-minutes."]}}